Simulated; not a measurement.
{"formula": "InGaSn", "space_group": "I4mm", "property": "relaxed structure and formation energy", "method": {"name": "r²SCAN", "program": "dft", "known_error": "On alloys and other crystals with few anions or none in our tests, it missed measured formation enthalpies by 0.05 eV per atom and volumes by 1.5% on average. Its competing phases and elements may have used any of our builds. Put on one zero, their energies agreed within 0.13 meV per atom in nine of ten, but about one magnetic run in fifty ended in another state."}, "notes": ["A learned potential took the relaxation's first steps, and DFT finished it. No distortion of lower symmetry was looked for, except any that an order of spins or orbitals brings, so the crystal may be unstable against one.", "The values with spin–orbit coupling rest on a further run, with no atom moved. All the others leave it out.", "The hull is built from a list of measured and predicted phases of these elements, in the same method. Most of those were relaxed by a learned potential and then loosely by DFT, which in a few left the potential's cell as it was.", "The states at the Fermi level are averaged over about 0.1 eV.", "The formation energy is relative to tetragonal In, α-Ga and grey Sn.", "Our list of phases has no other structure of this formula, so none was compared.", "r²SCAN puts grey tin, the reference for Sn, about 0.1 eV per atom too far below white tin, the metal (against the real difference in Mehl et al., arXiv:2010.07168). So a metal's formation energy can be about 0.1 eV too high for each Sn atom, as our fit to measured intermetallics also finds, with a wide scatter. That changes its energy above the hull only where elemental Sn is a competing phase."], "caution": "Some of these results are doubtful; see the notes after them.", "structure": {"cell": {"a": 3.391, "c": 12.493}, "sites": [["In", "2a", 0, 0, 0], ["Ga", "2a", 0, 0, 0.3436], ["Sn", "2a", 0, 0, 0.6903]], "relaxed_in": "r²SCAN", "before_relaxation": {"source": "a calculated one from the Alexandria database", "space_group": "I4mm", "cell": {"a": 3.437, "c": 12.526}, "sites": [["In", "2a", 0, 0, 0], ["Ga", "2a", 0, 0, 0.3423], ["Sn", "2a", 0, 0, 0.6864]]}}, "values": {"formation_energy_eV_per_atom": 0.143, "energy_above_hull_meV_per_atom": 143, "cohesive_energy_eV_per_atom": 2.69, "band_gap_eV": 0.0, "states_at_fermi_level_per_eV_per_atom": 0.41, "unenhanced_sommerfeld_coefficient_mJ_per_K2_per_mol_of_atoms": 0.97, "density_g_per_cm3": 7.01, "volume_Å3_per_atom": 23.94, "magnetic_order": "none", "formation_energy_with_spin_orbit_eV_per_atom": 0.146, "band_gap_with_spin_orbit_eV": 0.0, "states_at_fermi_level_with_spin_orbit_per_eV_per_atom": 0.41, "dimensions_of_bonding": 3, "is_polar": true, "nearest_neighbours_Å": {"Ga–Sn": 3.07, "In–Ga": 3.09}, "neighbours": {"In": "4 Ga at 3.09 Å, 4 Sn at 3.38 Å and 4 In at 3.39 Å", "Ga": "4 Sn at 3.07 Å and 4 In at 3.09 Å", "Sn": "4 Ga at 3.07 Å, 4 In at 3.38 Å and 4 Sn at 3.39 Å"}, "shortest_distances_of_other_pairs_Å": {"Ga–Ga": 3.39}, "lowest_mixture_of_other_formulas": [{"formula": "Ga", "share_of_atoms": 0.333}, {"formula": "In", "share_of_atoms": 0.333}, {"formula": "Sn", "share_of_atoms": 0.333}], "energy_above_that_mixture_meV_per_atom": 143}, "notes_on_the_results": {"notes": ["In a separate calculation of its elastic constants at 0 K, a strain lowered the structure's energy, so it came out mechanically unstable. These values are for it undistorted.", "No lower state came from starting with parallel or opposed spins."]}, "run_times": {"relaxation_and_ground_state": ["The learned potential PET-MAD, first guess at the structure, which DFT may not use (3 atoms): 12 s on 4 vCPUs (Intel Xeon).", "r²SCAN single point, 8 runs: from 5 s (3 atoms, 512 k-points, light settings) to 17 s (6 atoms, 288 k-points, spin-polarised, light settings) on 4 vCPUs, summing to 75 s.", "r²SCAN relaxation (3 atoms, 512 k-points, 10 steps): 14 s on 4 vCPUs (AMD EPYC).", "r²SCAN relaxation (3 atoms, 3,087 k-points, 7 steps): 13 s on 16 vCPUs (AMD EPYC).", "r²SCAN single point with band energies (3 atoms, 576 k-points, bands at 283 k-points): 10 s on 4 vCPUs (Intel Xeon).", "r²SCAN single point with density of states (3 atoms, 1,944 k-points): 13 s on 4 vCPUs (AMD EPYC).", "r²SCAN+SOC single point with density of states (3 atoms, 1,944 k-points): 11 s on 16 vCPUs (AMD EPYC).", "Together these used 15 vCPU-minutes."]}}